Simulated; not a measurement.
{"material": "Al0.67Sc0.33N with Ga on 16.7% of the cation sites, stress-free", "wanted": "its permittivity, stiffness and piezoelectric constants", "series": ["Wurtzites with 8 Ga on cation sites, in a cell of 48 formula units, stress-free: the host changes", "Al0.67Sc0.33N with 8 X on cation sites, in a cell of 48 formula units, stress-free: the element X changes", "Al0.67Sc0.33N with n Ga on cation sites, in a cell of 48 formula units, stress-free: the number n changes"], "method": "Plane-wave PAW DFT in our DFT code, at 0 K, in a neutral periodic cell of 48 formula units, Al24Sc16Ga8N48, with a smooth cutoff centred at 570 eV (510 in HSE06). Structures were searched with the learned potential PET-MAD, and relaxed on the forces of r²SCAN+rVV10. The cations are in one fixed quasi-random arrangement. The cell's a and c are relaxed, and it keeps its hexagonal shape. Values in r²SCAN, PBEsol, LDA and HSE06 are each relaxed again in that functional, on its own lattice. Gaps are between the last filled and the first empty level on four k-points that include Γ, after a search for lower electronic states. Optical permittivities and Born charges are by perturbation theory, on k-points that our DFT code refines. The ions' harmonic response, the stiffness and the Berry phases are by finite differences on the k-point (¼, ¼, ¼), and in HSE06 on those four points.", "definitions": "Permittivities are relative and at fixed strain, stiffnesses are at fixed field, and piezoelectric constants are the proper ones. All are those of one domain, with no part from moving walls, hopping defects or a change of phase. Axis 3 is c, from a cation to the anion that it bonds along c, and the tensors are averaged about it. d33f = e33/C33 and e31f = e31 − e33·C13/C33 are a clamped film's, kt² = e33²/(e33² + ε₀·ε33·C33), and the sound speed is the longitudinal one at open circuit. The effective polar frequency is that at which one vibration with all the Born charges' strength would give the ions' part of the permittivity. The shifts are means along axis 3, for a field or a strain along it, and linearity is tested only there. Coordinations are Hoppe's effective ones.", "known_errors": ["Mean errors of r²SCAN+rVV10 against measurements at room temperature, with marks that were set beforehand: undoped wurtzites' stiffness, 5% on 15 values (mark 10%); undoped wurtzites' piezoelectric constants, 17% on 6 values (mark 20%); undoped wurtzites' static permittivity, 8% on 5 values (mark 15%); AlScN's stiffness, 5% on 14 values (mark 10%) and 8% on 6 changes with doping (mark 50%); AlScN's piezoelectric constants e, 10% on 11 values (mark 20%) and 22% on 2 changes with doping (mark 50%); AlScN's piezoelectric constants d, 13% on 7 values (mark 30%); d33 in wurtzite alloys other than AlScN, 57% on 4 values (mark 30%), which misses; their gain in d33, 37% on 6 changes with doping (mark 50%); AlN alloys' coupling, 36% on 7 values (mark 30%) and 65% on 2 changes with doping (mark 50%), which misses; AlN alloys' sound speed, 6% on 5 values (mark 7%) and 20% on 3 changes with doping (mark 50%); AlN alloys' static permittivity, 19% on 8 values (mark 20%); wurtzites' optical permittivity, 12% on 11 values (mark 10%) and 37% on 5 changes with doping (mark 50%), which misses.", "For AlN and its alloys alone, the sizes were off by these amounts: static permittivity −35 to +15% (9 values); constants e −13 to +24% (14 values); constants d −22 to +28% (9 values); coupling −4 to +94% (7 values); stiffness −16 to +14% (19 values); optical permittivity −6 to −3% (3 values).", "Most alloys' measured values are films' or resonators', and laboratories differ by up to about half, so that error may not all be the method's. Strained films, GaN's piezoelectric constants and hosts other than AlN, GaN and ZnO weren't checked against measurements.", "Against denser k-meshes, in three alloys, the semilocal permittivities, stiffnesses and e33 moved by 0.2% at most, and the shears' e by under 2%.", "In 8 polar cells VASP, along our DFT code's patterns of shifts, differed on average by 12.6% in the ions' part of ε33, 1.2% in e33 and 0.3% in C33.", "In 12 nitride alloys, the standard deviation between two or three quasi-random arrangements was 0 to 8% in e33, 1 to 12% in d33f and 0 to 5% in ε33."], "phases": {"wurtzite": {"static_permittivity_33": {"r²SCAN+rVV10": 13.05, "r²SCAN": 13.03, "PBEsol": 13.91, "LDA": 13.71, "HSE06": 12.8}, "static_permittivity_11": {"r²SCAN+rVV10": 9.73, "r²SCAN": 9.78, "PBEsol": 10.31, "LDA": 10.09, "HSE06": 9.5}, "optical_permittivity_33": {"r²SCAN+rVV10": 5.39, "r²SCAN": 5.37, "PBEsol": 5.9, "LDA": 5.84, "HSE06": 5.1}, "optical_permittivity_11": {"r²SCAN+rVV10": 5.16, "r²SCAN": 5.14, "PBEsol": 5.6, "LDA": 5.55, "HSE06": 4.89}, "e33_C_per_m2": {"r²SCAN+rVV10": 2.34, "r²SCAN": 2.23, "PBEsol": 2.42, "LDA": 2.59, "HSE06": 2.31}, "e31_C_per_m2": {"r²SCAN+rVV10": -0.71, "r²SCAN": -0.67, "PBEsol": -0.72, "LDA": -0.77, "HSE06": -0.69}, "e15_C_per_m2": {"r²SCAN+rVV10": -0.25, "r²SCAN": -0.24, "PBEsol": -0.26, "LDA": -0.27, "HSE06": -0.24}, "d33_pm_per_V": {"r²SCAN+rVV10": 19.5, "r²SCAN": 17.8, "PBEsol": 23.5, "LDA": 25.8, "HSE06": 19.0}, "d31_pm_per_V": {"r²SCAN+rVV10": -7.2, "r²SCAN": -6.5, "PBEsol": -8.6, "LDA": -9.4, "HSE06": -6.9}, "d15_pm_per_V": {"r²SCAN+rVV10": -2.6, "r²SCAN": -2.5, "PBEsol": -2.9, "LDA": -2.9, "HSE06": -2.5}, "d33f_pm_per_V": {"r²SCAN+rVV10": 10.79, "r²SCAN": 10.12, "PBEsol": 12.31, "LDA": 12.92, "HSE06": 10.64}, "e31f_C_per_m2": {"r²SCAN+rVV10": -2.13, "r²SCAN": -1.97, "PBEsol": -2.3, "LDA": -2.55, "HSE06": -2.08}, "thickness_coupling_kt2_percent": {"r²SCAN+rVV10": 17.9, "r²SCAN": 16.3, "PBEsol": 19.5, "LDA": 21.6, "HSE06": 17.8}, "C33_GPa": {"r²SCAN+rVV10": 217, "r²SCAN": 220, "PBEsol": 197, "LDA": 200, "HSE06": 217}, "C11_GPa": {"r²SCAN+rVV10": 306, "r²SCAN": 305, "PBEsol": 290, "LDA": 305, "HSE06": 309}, "C12_GPa": {"r²SCAN+rVV10": 150, "r²SCAN": 146, "PBEsol": 146, "LDA": 157, "HSE06": 148}, "C13_GPa": {"r²SCAN+rVV10": 132, "r²SCAN": 128, "PBEsol": 129, "LDA": 138, "HSE06": 131}, "C44_GPa": {"r²SCAN+rVV10": 96, "r²SCAN": 96, "PBEsol": 90, "LDA": 94, "HSE06": 98}, "sound_speed_along_c_km_per_s": {"r²SCAN+rVV10": 8.29, "r²SCAN": 8.29, "PBEsol": 7.98, "LDA": 8.05, "HSE06": 8.3}, "gap_eV": {"r²SCAN+rVV10": 3.7, "r²SCAN": 3.75, "PBEsol": 3.24, "LDA": 3.19, "HSE06": 4.6}, "lattice_constants_A": {"r²SCAN+rVV10": [3.27, 5.049], "r²SCAN": [3.273, 5.067], "PBEsol": [3.273, 5.04], "LDA": [3.249, 4.985], "HSE06": [3.271, 5.053]}, "what_explains_them_in_r²SCAN+rVV10": {"c_over_a": 1.544, "mean_u": 0.3924, "least_and_most_buckling_of_a_column_A": [0.36, 0.65], "volume_per_cation_site_A3": 23.37, "density_g_per_cm3": 3.844, "by_element": {"Al": {"coordination": 4.0, "bond_A": 1.905, "bader_charge_e": 2.49, "born_charge_11_33_e": [2.65, 2.73], "shift_against_N_pm_per_MV_per_cm": 0.25, "shift_against_N_pm_per_percent_of_strain": 0.99}, "Sc": {"coordination": 4.0, "bond_A": 2.075, "bader_charge_e": 1.88, "born_charge_11_33_e": [3.01, 3.27], "shift_against_N_pm_per_MV_per_cm": 0.45, "shift_against_N_pm_per_percent_of_strain": 2.36}, "Ga": {"coordination": 4.0, "bond_A": 1.964, "bader_charge_e": 1.64, "born_charge_11_33_e": [2.66, 2.86], "shift_against_N_pm_per_MV_per_cm": 0.31, "shift_against_N_pm_per_percent_of_strain": 0.88}, "N": {"coordination": 3.8, "bond_A": 1.956, "bader_charge_e": -2.15, "born_charge_11_33_e": [-2.77, -2.93]}}, "largest_shear_stress_that_the_held_shape_leaves_GPa": 0.4, "effective_polar_frequency_11_33_per_cm": [594, 485], "ions'_part_of_the_permittivity_33": {"linear": 7.66, "between fields of ±1 MV/cm": 7.65}, "with_the_ions_clamped": {"e33_C_per_m2": -0.61, "C33_GPa": 364}, "ions'_part_of_e33_C_per_m2": {"linear": 2.94, "between strains of ±0.5%": 2.95}}}}, "changes": {"from": "AlN with Sc on 33.3% of the cation sites, stress-free", "the wurtzite phase's static permittivity along c": {"r²SCAN+rVV10": 0.12, "r²SCAN": 0.14, "PBEsol": 0.0, "LDA": -0.05, "HSE06": 0.02, "methods_agree_on_the_sign": "too close to tell"}, "the wurtzite phase's e33, in C/m²": {"r²SCAN+rVV10": -0.18, "r²SCAN": -0.18, "PBEsol": -0.27, "LDA": -0.26, "HSE06": -0.22, "methods_agree_on_the_sign": "yes"}, "the wurtzite phase's d33 with its plane clamped, in pm/V": {"r²SCAN+rVV10": -1.27, "r²SCAN": -1.2, "PBEsol": -2.21, "LDA": -2.37, "HSE06": -1.53, "methods_agree_on_the_sign": "yes"}, "the wurtzite phase's thickness coupling kt², in %": {"r²SCAN+rVV10": -3.1, "r²SCAN": -3.0, "PBEsol": -4.5, "LDA": -4.8, "HSE06": -3.6, "methods_agree_on_the_sign": "yes"}, "the wurtzite phase's C33, in GPa": {"r²SCAN+rVV10": 8, "r²SCAN": 7, "PBEsol": 12, "LDA": 13, "HSE06": 9, "methods_agree_on_the_sign": "yes"}}, "r²SCAN+rVV10_structure_of_the_wurtzite_phase": {"cell_A": [[9.809, 0.0, 0.0], [0.0, 11.327, 0.0], [0.0, 0.0, 10.098]], "fractional_positions": {"Al": "0.9994 0.0096 0.0009; 0.1660 0.2429 0.0023; 0.9974 0.1599 0.2503; 0.9943 0.0070 0.5035; 0.9943 0.1677 0.7535; 0.1578 0.9258 0.2560; 0.9909 0.4951 0.5093; 0.9965 0.6701 0.7463; 0.1596 0.9211 0.7501; 0.3333 0.1676 0.2601; 0.5055 0.4071 0.2603; 0.5105 0.2488 0.4997; 0.3394 0.4962 0.0098; 0.5003 0.7480 0.0004; 0.5089 0.9199 0.2568; 0.5115 0.7501 0.5043; 0.5040 0.9129 0.7474; 0.8333 0.2440 0.0008; 0.6695 0.1614 0.2566; 0.8324 0.2484 0.5035; 0.6735 0.1640 0.7484; 0.8367 0.9227 0.2552; 0.6755 0.5002 0.5032; 0.8394 0.9232 0.7489", "Sc": "0.1613 0.4103 0.2385; 0.9976 0.4969 0.9836; 0.1604 0.7556 0.9998; 0.1587 0.7546 0.4929; 0.3327 0.9981 0.0038; 0.5014 0.2522 0.0016; 0.3364 0.9982 0.4854; 0.3304 0.1639 0.7363; 0.5055 0.4166 0.7406; 0.3383 0.6720 0.2419; 0.3319 0.4958 0.4876; 0.3336 0.6692 0.7491; 0.6691 0.9997 0.9942; 0.8319 0.4106 0.2478; 0.8337 0.7567 0.9914; 0.6692 0.6689 0.2461", "Ga": "0.1539 0.2524 0.5010; 0.1639 0.4135 0.7564; 0.9940 0.6719 0.2572; 0.6728 0.9996 0.5046; 0.8313 0.4113 0.7514; 0.6608 0.4970 0.0024; 0.8292 0.7521 0.5059; 0.6720 0.6692 0.7531", "N": "0.9978 0.0019 0.1910; 0.1652 0.2297 0.1916; 0.9903 0.1657 0.4397; 0.1452 0.4159 0.4433; 0.9993 0.0069 0.6915; 0.1475 0.2523 0.6941; 0.9994 0.1717 0.9429; 0.1819 0.4069 0.9579; 0.9949 0.5127 0.1866; 0.1576 0.7634 0.2109; 0.9850 0.6550 0.4516; 0.1481 0.9299 0.4407; 0.9980 0.5028 0.7027; 0.1535 0.7585 0.7025; 0.9985 0.6674 0.9300; 0.1537 0.9293 0.9384; 0.3361 0.0006 0.2215; 0.5022 0.2435 0.2106; 0.3353 0.1827 0.4515; 0.5191 0.4106 0.4506; 0.3334 0.9834 0.6956; 0.5160 0.2403 0.6878; 0.3257 0.1689 0.9420; 0.4950 0.4244 0.9442; 0.3473 0.4888 0.2040; 0.5048 0.7678 0.1854; 0.3467 0.6764 0.4512; 0.5180 0.9078 0.4429; 0.3223 0.4954 0.6914; 0.5132 0.7545 0.6905; 0.3392 0.6595 0.9647; 0.4993 0.9026 0.9338; 0.6696 0.0011 0.2034; 0.8332 0.2331 0.1892; 0.6713 0.1666 0.4451; 0.8327 0.4118 0.4559; 0.6700 0.9991 0.7017; 0.8339 0.2444 0.6916; 0.6761 0.1714 0.9346; 0.8195 0.4042 0.9473; 0.6546 0.4912 0.1954; 0.8408 0.7650 0.1971; 0.6670 0.6629 0.4517; 0.8392 0.9194 0.4455; 0.6808 0.5077 0.6896; 0.8372 0.7582 0.7024; 0.6568 0.6624 0.9491; 0.8483 0.9298 0.9341"}}, "run_times": ["one phase's search with PET-MAD, and its r²SCAN+rVV10 relaxations in our DFT code, 2 runs (96 atoms): 183 to 266 s each on 4 vCPUs (AMD EPYC).", "r²SCAN+rVV10 relaxations and responses to fields and strains, for 1 phase, in our DFT code (96 atoms): 769 s on 16 vCPUs (AMD EPYC).", "the phases relaxed again in r²SCAN, in our DFT code, with steps from PET-MAD (96 atoms): 36 s on 8 vCPUs (AMD EPYC).", "r²SCAN relaxations and responses to fields and strains, for 1 phase, in our DFT code (96 atoms): 533 s on 16 vCPUs (AMD EPYC).", "the phases relaxed again in PBEsol, in our DFT code, with steps from PET-MAD (96 atoms): 26 s on 8 vCPUs (AMD EPYC).", "PBEsol relaxations and responses to fields and strains, for 1 phase, in our DFT code (96 atoms): 393 s on 16 vCPUs (AMD EPYC).", "the phases relaxed again in LDA, in our DFT code, with steps from PET-MAD (96 atoms): 31 s on 8 vCPUs (AMD EPYC).", "LDA relaxations and responses to fields and strains, for 1 phase, in our DFT code (96 atoms): 447 s on 16 vCPUs (AMD EPYC).", "HSE06 relaxations and responses to fields and strains, for 1 phase, in our DFT code (96 atoms): 139 s on one H200."]}